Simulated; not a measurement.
{"formula": "C12H2AgBr2N4", "space_group": "P-1", "property": "Bader charges", "method": {"name": "r²SCAN+rVV10, with Bader's analysis of the density", "program": "our DFT code", "known_error": "In our tests on over 100 crystals, our DFT code's and VASP's mean charges of an element differed by 0.01 e in the median, and by about 0.3 e at most, in perchlorates, where our DFT code's match a calculation with all the electrons."}, "notes": ["Sites are numbered by element in the order of the structure's list, and are given only where an element's atoms differ by 0.05 e or more.", "A Bader charge is not an oxidation state: in a salt it's usually smaller, and in an alloy it also counts how the atoms share the space.", "Our own script averages the atoms' charges, and gives any maximum of the density on a bond between two like atoms of a non-metal or metalloid to those atoms.", "The remaining notes are on the crystal's structure and ground state.", "r²SCAN+rVV10 puts Cu's and Ag's filled d levels too high, so such a compound's gap is typically 0.6 to 1.1 eV too narrow, and can close."], "structure": {"cell": {"a": 7.185, "b": 7.713, "c": 11.509, "alpha": 84.25, "beta": 74.06, "gamma": 65.34}, "sites": [["Ag", "2i", 0.2249, 0.0094, 0.0152], ["C", "2i", 0.139, 0.6895, 0.7882], ["C", "2i", 0.1743, 0.5142, 0.7413], ["C", "2i", 0.18, 0.3743, 0.8301], ["C", "2i", 0.2118, 0.4925, 0.614], ["C", "2i", 0.2217, 0.6475, 0.5388], ["C", "2i", 0.2438, 0.3275, 0.5529], ["C", "2i", 0.2575, 0.6408, 0.4159], ["C", "2i", 0.275, 0.3224, 0.4301], ["C", "2i", 0.2804, 0.4785, 0.3552], ["C", "2i", 0.2941, 0.6041, 0.1426], ["C", "2i", 0.3071, 0.4598, 0.2285], ["C", "2i", 0.3496, 0.2833, 0.1798], ["N", "2i", 0.1062, 0.8354, 0.8283], ["N", "2i", 0.1806, 0.2723, 0.9114], ["N", "2i", 0.2812, 0.7154, 0.066], ["N", "2i", 0.3897, 0.1367, 0.1375], ["H", "2i", 0.2039, 0.7757, 0.5799], ["H", "2i", 0.295, 0.1935, 0.3889], ["Br", "2i", 0.2393, 0.1072, 0.6388], ["Br", "2i", 0.2859, 0.8535, 0.3298]], "relaxed_in": "r²SCAN+rVV10", "starting_structure": "a measured one from the Crystallography Open Database"}, "values": {"mean_charges_e": {"Ag": 0.8, "C": 0.35, "N": -1.29, "H": 0.09, "Br": -0.02}, "charges_of_unlike_sites_e": {"C1": 0.92, "C2": 0.22, "C3": 0.96, "C4": 0.06, "C5": 0.03, "C6": -0.08, "C7": -0.08, "C8": 0.03, "C9": 0.05, "C10": 0.95, "C11": 0.23, "C12": 0.92}, "mean_basin_volumes_Å3": {"Ag": 18.8, "C": 9.4, "N": 18.7, "H": 5.4, "Br": 30.2}}, "ground_state": {"method": "r²SCAN+rVV10", "program": "our DFT code", "energy_above_hull_meV_per_atom": 478, "magnetic_order": "none"}, "run_times": {"this_property": ["Our DFT code, r²SCAN+rVV10 single point with Bader charges (42 atoms, 80 k-points): 40 s on 16 vCPUs (AMD EPYC)."]}}